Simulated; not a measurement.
{"formula": "MgAl2S4", "space_group": "R-3m", "property": "point defect", "of": {"defect": "S vacancy", "site_is_one_of": [["S", "6c", 0, 0, 0.1224], ["S", "6c", 0, 0, 0.2957]]}, "method": {"name": "DD-RSH-CAM supercell at one k-point, with the atoms held where r²SCAN+rVV10 left them after a search in PBEsol, and corrected for its size", "program": "VASP 6.6.1, with our DFT code for the band gap and the permittivities, and pydefect 0.10.1 for the correction", "known_error": "Seven anion vacancies' levels were 0.2 eV from measured ones on average."}, "notes": ["Charges from +2 to 0 were calculated, in a supercell of 49 atoms whose images lie 9.8 Å apart. There, at one mean-value k-point, away from Γ, VASP relaxed nine defect structures with PBEsol, and then, with r²SCAN+rVV10, the best at each charge that the defect held. A relaxation stops, often at its first step in the second functional, once it is predicted to gain under 4 meV more in the first or 8 meV in the second, and that gain is counted. One that runs out of steps may have up to 50 meV left. The size correction (after Kumagai and Oba) uses a static permittivity of 5.8 to 8.6 by axis.", "Only the nearest neighbours are listed, so longer bonds may be left out.", "The remaining notes are on the crystal's structure and ground state.", "The gap in r²SCAN+rVV10 is typically 20 to 30% too narrow, by our tests."], "caution": "Some of these results are doubtful; see the notes after them.", "values": {"host_band_gap_eV": 3.74, "stable_charges": [2, 0], "further_charges_may_be_stable": true, "transition_levels": [{"charges": "+2/0", "above_valence_band_eV": 1.8, "below_conduction_band_eV": 1.95}]}, "structure": {"cell": {"a": 3.685, "c": 36.643}, "sites": [["Mg", "3a", 0, 0, 0], ["Al", "6c", 0, 0, 0.2369], ["S", "6c", 0, 0, 0.1224], ["S", "6c", 0, 0, 0.2957]], "relaxed_in": "r²SCAN+rVV10", "starting_structure": "a calculated one from the Materials Project"}, "ground_state": {"method": "r²SCAN+rVV10", "program": "our DFT code", "energy_above_hull_meV_per_atom": 38, "magnetic_order": "none"}, "notes_on_the_results": {"notes": ["VASP then ran DD-RSH-CAM on three of the defect's structures and on the perfect cell, with the atoms held. Those are the states that were stable in r²SCAN or might become so, and the hybrid hasn't tested any other charge. The valence-band top is the perfect cell's highest level, moved by r²SCAN's step from its k-point to the true top, and the gap of 3.7 eV is DD-RSH-CAM's by our DFT code. DD-RSH-CAM's share of exact exchange falls from 100% at short range to 22% at long range, which is the inverse of the crystal's electronic permittivity, and is half way between at 0.4 Å.", "As the Fermi level rises through the gap, the defect's charge goes from +2 to 0. (+2/0) lies 1.80 eV above the valence-band top and 1.95 eV below the conduction-band bottom. It takes more than one electron at once, but there the charge +1 lies 0.07 eV higher, so near that a negative U isn't shown. No negative state was found to be stable in the gap.", "Counting from the valence-band top, the study from r²SCAN+rVV10's energies, in HSE06's gap of 3.0 eV, has (+2/0) at 1.34 eV. That puts (+2/0) 1.64 eV below HSE06's conduction-band bottom.", "At a charge of +2, one Al atom nearby moves 1.6 Å away from the site, and then has 4 S at 2.26 to 2.52 Å. At a charge of 0, its nearest Al (at first 2.16 Å away) moves about 0.75 Å inwards, and its 3 nearest Mg (at first 2.54 Å away) move about 0.05 Å outwards.", "It didn't settle on every site, so a lower one may have been missed. No run was made at a negative charge, since the search stops where PBEsol shows no level of the defect's own for more electrons, so such a state isn't ruled out.", "The remaining notes are on the crystal's structure and ground state.", "The crystal lies 38 meV per atom above another structure of this formula, a measured one (COD 1536643) in space group Pnma."]}, "run_times": {"this_property": ["Our DFT code, r²SCAN DFPT permittivity and Born charges with their ground state (7 atoms, 121 k-points, further k-points of its own for the field's response): 24 s on 4 vCPUs (AMD EPYC).", "Our DFT code, RPA@r²SCAN dielectric matrix at one q-point with its ground state (7 atoms, 16 k-points, 1,290 empty bands, 150 eV screening cutoff): 13 s on 16 vCPUs (AMD EPYC).", "Our DFT code, DD-RSH-CAM single point (7 atoms, 100 k-points): 35 s on 16 vCPUs (Intel Xeon).", "Our DFT code, DD-RSH-CAM's screened stand-in single point with band energies (7 atoms, 100 k-points, bands at 2 k-points): 47 s on 16 vCPUs (AMD EPYC).", "Our DFT code, r²SCAN single point, 2 runs (7 atoms): 4 s (100 k-points) and 5 s (256 k-points) on 4 vCPUs (AMD EPYC).", "Our DFT code, r²SCAN single point with band energies, 2 runs (7 atoms, 100 k-points): 4 s (bands at 19 k-points) and 5 s (bands at 59 k-points) on 4 vCPUs (AMD EPYC).", "Our DFT code, HSE06 single point with band energies (7 atoms, 100 k-points, bands at 2 k-points): 28 s on 16 vCPUs (AMD EPYC).", "Our DFT code, r²SCAN single point with band energies (7 atoms, 128 k-points, bands at 4 k-points): 8 s on 4 vCPUs (AMD EPYC).", "Our DFT code, r²SCAN DFPT Γ-point phonons, permittivity and Born charges with their ground state (7 atoms, 121 k-points, further k-points of its own for the field's response): 15 s on 16 vCPUs (AMD EPYC).", "pydefect, finite-size charge corrections, 9 runs: 2 to 3 s each on 4 vCPUs, summing to 20 s.", "Its runs, timed or not, include those on the perfect crystal, and the semilocal search for the defect's structures."]}}